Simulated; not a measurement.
{"formula": "Ta2FeNi9", "space_group": "P4/mmm", "property": "electric field gradients and quadrupole couplings", "method": {"name": "r²SCAN", "program": "our DFT code", "known_error": "In our tests on 74 crystals, none a known magnet or with a U, 83 quadrupole couplings lay typically 10% from the measured ones, but small ones can be far off, and in four salts with nearly degenerate d orbitals Fe's Mössbauer splittings were mostly 1.6 to 3 times too large."}, "notes": ["The gradients are for atoms at rest. Vzz is the tensor's principal value of largest size. A coupling is the size of eQVzz/h, for the isotope's tabulated quadrupole moment Q (Stone, IAEA, INDC(NDS)-0833, 2021). A site's number counts its element's sites in the structure's order.", "Spin–orbit coupling is left out, which can move the gradients at and beside Ta. In our tests it moved some heavy elements' by next to nothing, and Bi's in Bi₂Se₃ by over half.", "The gradient at Ni1, Ni2, Ni3 and Ni4 is less sure than the known error says. In our repeats of gradients over 0.3 × 10²¹ V/m² that passed our other checks, our DFT code's and VASP's sizes differed by over a quarter at 17 of 48 sites of Ni and 12 of 44 of Ir, against 4% of all others.", "The gradients are those of the magnetic state, whose order, uneven filling of the orbitals or slight distortion can give a site a gradient or an asymmetry that the structure's symmetry forbids. Where it makes a site's atoms differ, the largest is given. An NQR line leaves out the hyperfine field of that order, which would split it.", "The remaining notes are on the crystal's structure and ground state.", "r²SCAN puts the magnetic metals Cr, Fe and Co too low in energy beside many of their compounds, so one that has been made can seem unstable, most of all where that element is among its competing phases.", "r²SCAN can give a metal moments that are too large, or that the real one lacks, and can choose the wrong order."], "caution": "Some of these results are doubtful; see the notes after them.", "values": {"sites": {"Ta": {"Vzz_1e21_V_per_m2": 1.06, "asymmetry": 0.0, "isotope": "181Ta", "quadrupole_coupling_size_MHz": 81.2, "highest_NQR_line_MHz": 17.4}, "Fe": {"Vzz_1e21_V_per_m2": 1.1, "asymmetry": 0.0}, "Ni1": {"Vzz_1e21_V_per_m2": -1.15, "asymmetry": 0.0, "Vzz_axis": "along c", "isotope": "61Ni", "quadrupole_coupling_size_MHz": 4.52, "highest_NQR_line_MHz": 2.26}, "Ni2": {"Vzz_1e21_V_per_m2": -2.2, "asymmetry": 0.21, "Vzz_axis": "at right angles to c", "isotope": "61Ni", "quadrupole_coupling_size_MHz": 8.62, "highest_NQR_line_MHz": 4.34}, "Ni3": {"Vzz_1e21_V_per_m2": -2.77, "asymmetry": 0.0, "Vzz_axis": "along c", "isotope": "61Ni", "quadrupole_coupling_size_MHz": 10.9, "highest_NQR_line_MHz": 5.43}, "Ni4": {"Vzz_1e21_V_per_m2": -2.15, "asymmetry": 0.02, "Vzz_axis": "at right angles to c", "isotope": "61Ni", "quadrupole_coupling_size_MHz": 8.44, "highest_NQR_line_MHz": 4.22}}}, "structure": {"cell": {"a": 3.607, "c": 10.757}, "sites": [["Ta", "2g", 0, 0, 0.3256], ["Fe", "1a", 0, 0, 0], ["Ni", "1c", 0.5, 0.5, 0], ["Ni", "2e", 0, 0.5, 0.5], ["Ni", "2h", 0.5, 0.5, 0.3328], ["Ni", "4i", 0, 0.5, 0.1617]], "relaxed_in": "r²SCAN", "starting_structure": "a calculated one from the Alexandria database"}, "ground_state": {"method": "r²SCAN", "program": "our DFT code", "energy_above_hull_meV_per_atom": 70, "magnetic_order": "ferromagnetic"}, "notes_on_the_results": {"notes": ["By Löwdin's projections, Ni2's d orbitals hold 8.82 electrons, and dxy + dx²−y² − (dxz + dyz)/2 − dz² is −0.06, with z along the axis of Vzz; Ni3's d orbitals hold 8.82 electrons, and dxy + dx²−y² − (dxz + dyz)/2 − dz² is −0.07, with z along the axis of Vzz; Ni4's d orbitals hold 8.84 electrons, and dxy + dx²−y² − (dxz + dyz)/2 − dz² is −0.05, with z along the axis of Vzz. These counts move charge from anions to cations, so they compare only between sites with like neighbours, and to about 0.03 electron. A positive imbalance makes Vzz more positive, but uneven p orbitals, which aren't counted, often outweigh it.", "At Ta and Fe, a coarser mesh of k-points may change the gradient by up to a quarter, or by 0.04 × 10²¹ V/m² where it is small."]}, "run_times": {"this_property": ["Our DFT code, r²SCAN single point with electric field gradients, 2 runs (12 atoms, spin-polarised): 28 s (588 k-points) and 51 s (1,296 k-points) on 16 vCPUs (AMD EPYC).", "Our DFT code, r²SCAN single point (12 atoms, 784 k-points, spin-polarised): 36 s on 16 vCPUs (AMD EPYC).", "Together these used 31 vCPU-minutes."]}}